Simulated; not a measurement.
{"formula": "SrYAgSe2S", "space_group": "Cmcm", "property": "elastic stiffness", "method": {"name": "r²SCAN, from the stresses under strains of about 1% with the atoms relaxed, at 0 K", "program": "dft", "known_error": "In our tests of r²SCAN on semiconductors and insulators without moments, the bulk modulus was typically 6% from the measured one (167 crystals), and the shear modulus 4%, mostly too high (57)."}, "notes": ["The constants are the independent ones, in Voigt's notation, with x along a and y in the plane of a and b.", "The first three moduli are a polycrystal's, as Hill's means of Reuss's and Voigt's bounds, and they give the sound speeds and the Debye temperature. The hydrostatic bulk modulus is a single crystal's, in the limit of zero pressure. The minimum conductivity is Cahill's estimate of what vibrations alone would carry in the same solid fully disordered, at high temperature, and isn't the crystal's.", "An elastically stable crystal can still have unstable vibrations.", "The remaining notes are on the crystal's structure and ground state.", "r²SCAN puts Cu's and Ag's filled d levels too high, so such a compound's gap is typically 0.6 to 1.1 eV too narrow, and can close."], "values": {"bulk_modulus_GPa": 53.4, "shear_modulus_GPa": 28.1, "young_modulus_GPa": 71.6, "poisson_ratio": 0.28, "elastically_stable": true, "elastic_constants_GPa": {"C11": 108, "C12": 32.3, "C13": 31.2, "C22": 84.7, "C23": 32.3, "C33": 98.3, "C44": 17.0, "C55": 28.3, "C66": 35.2}, "density_g_per_cm3": 5.33, "hydrostatic_bulk_modulus_GPa": 53.2, "bulk_modulus_bounds_GPa": [53.2, 53.6], "shear_modulus_bounds_GPa": [27.0, 29.1], "universal_anisotropy_index": 0.4, "bulk_over_shear_modulus": 1.9, "young_moduli_along_x_y_z_GPa": [91.7, 69.1, 82.3], "linear_compressibilities_along_x_y_z_per_TPa": [5.26, 7.5, 6.04], "longitudinal_sound_speed_km_per_s": 4.13, "transverse_sound_speed_km_per_s": 2.29, "mean_sound_speed_km_per_s": 2.56, "debye_temperature_K": 261, "minimum_lattice_thermal_conductivity_W_per_m_K": 0.57}, "structure": {"cell": {"a": 4.161, "b": 13.646, "c": 10.41}, "sites": [["Ag", "4c", 0, 0.4753, 0.25], ["Sr", "4c", 0, 0.7426, 0.25], ["Y", "4a", 0, 0, 0], ["Se", "8f", 0, 0.3572, 0.0538], ["S", "4c", 0, 0.0826, 0.25]], "relaxed_in": "r²SCAN", "starting_structure": "a calculated one from the Open Quantum Materials Database"}, "ground_state": {"method": "r²SCAN", "program": "dft", "energy_above_hull_meV_per_atom": 19, "magnetic_order": "none"}, "run_times": {"this_property": ["r²SCAN relaxation in a fixed cell for the elastic constants, 7 runs (12 atoms, 80 k-points): from 11 s (3 steps) to 24 s (5 steps) on 16 vCPUs (AMD EPYC), summing to 2.1 min."]}}